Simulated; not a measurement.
{"title": "Selective deposition: the packing of a layer of SiMe₃Cl [chlorotrimethylsilane] on amorphous SiO₂ with 4.1 OH per nm²", "series": [{"series": "Selective deposition: a layer of SiMe₃Cl [chlorotrimethylsilane] on each surface", "what_changes": "the surface"}, {"series": "Selective deposition: a layer of each inhibitor on amorphous SiO₂ with 4.1 OH per nm²", "what_changes": "the inhibitor"}], "layer": "a layer of SiC₃H₉ from SiMe₃Cl, held by Si–O bonds, in place of some of the face's H", "equation": "SiMe₃Cl + H* → SiC₃H₉* + HCl", "notation": "A star marks what is bound to the surface.", "method": {"slab": "The slab was cut from a glass that the learned potential PET-MAD-S 1.6 quenched from the melt, and that r²SCAN+rVV10 relaxed to zero stress. Its lower part is held, and the cut bonds there are capped with H or OH. That potential chose which silanols to condense, and annealed the top, and r²SCAN+rVV10 then chose among several forms. For this record DFT relaxed all but the 34 held atoms of the slab's 101 (Si₂₉H₁₂O₆₀), in a periodic cell of 12.05 by 12.04 Å at 91° (1.45 nm²) that is 27.5 Å high.", "dft": "Plane-wave PAW DFT, with a cutoff of 540 eV (around which the plane waves fade out), the Γ point alone, Gaussian smearing of 0.01 eV and a dipole correction. Each gas is one molecule in a box, at the same cutoff. Structures were converged on r²SCAN+rVV10's own forces, nearly always to 0.04 eV/Å, and to 0.1 unless a doubt says otherwise, by our optimiser, in which a learned potential only chooses the next point. Each energy is then a single point with a search for lower electronic states, magnetic ones included. The values in HSE06-D3(BJ), optB88-vdW, rev-vdW-DF2 and ωB97M-V are such single points on r²SCAN+rVV10's structures, and not those methods' own minima or saddles.", "form": "Its form is the product of a first reaction on the clean face: exchange of its Cl with the face's O–H.", "search": "Molecules were added one at a time, from 405 starts in all, which the potential PET-MAD (PET-MAD-S 1.6, learned from r²SCAN without spin), with D3(BJ) added, relaxed and ranked. In that search each took the lowest site that was left, and the earlier ones kept theirs, though DFT may have preferred other sites at each coverage. The best were also annealed from 450 K with a second learned potential. At each listed coverage DFT took a few steps from the best few of each search, and relaxed the lowest. A lower packing may exist.", "lower_forms": "In r²SCAN+rVV10, a start from the packing of an inhibitor with other tails found the cell with 3 molecules 0.20 eV lower and the cell with 4 molecules 0.16 eV lower. DFT relaxed each such form, in which molecules or protons have moved, and perhaps some of the face's own atoms and bonds. The energies below are the lowest forms', but the structures, their other properties and the run times are the first search's. The energy of taking one molecule from the full layer, or of filling its hole, doesn't use that other inhibitor's packing."}, "known_errors": ["This method's transition states missed our check against measurements: r²SCAN+rVV10 put 18 of 19, mostly of small molecules on silicon and metals, lower against the gas than experiments do, and was off by 0.38 eV on average (76% of their mean size, or 3.7 decades in a rate at 250 °C), and rev-vdW-DF2 by 0.30 eV (59%). A second check judged r²SCAN+rVV10's mean errors by pass marks that we fixed beforehand. Its measurements are mostly of small molecules, and its desorptions mostly of weakly bound ones, near 200 K. The 55 free-energy barriers to desorption from metals were 22% off, mostly too high, which passes, but is no better than guessing one value for all (rev-vdW-DF2 was 30% off, mostly too low, and misses). Without Au and Ag r²SCAN+rVV10's error is 32%, which would miss. The 31 on bare oxides and graphite were 18% off, which passes (rev-vdW-DF2 was 29% off, and misses). The 20 prefactors of desorption were 1.5 decades off, mostly too high, which only just passes, but is no better than guessing one value for all. The 16 free-energy barriers to a first reaction on metals were 26% off, mostly too low, which misses (rev-vdW-DF2 was 26% off, mostly too low, and misses). The 14 free-energy barriers to a layer's decomposition on metals were 51% off, mostly too high, which misses, and is no better than guessing one value for all (rev-vdW-DF2 was 50% off, and misses). The worst was four times too high, in a perfect layer that left its fragments no free site, and 3 more layers gave no value. The 10 chances that a precursor reacts at a collision were 4.2 decades off, too high in 8, which misses, and is no better than guessing one value for all (rev-vdW-DF2 was 4.0 decades off, too high in 8, and misses). About half of those references are our estimates from the dose that saturates a face, whereas the calculation is for its best site. The 12 chances that H₂ or CH₄ reacts at a collision with a metal were 1.6 decades off, too high in 12, which passes (rev-vdW-DF2 was 1.0 decades off, too high in 10, and passes). The 43 full layers' densities were 27% off, which misses. On metals the outcome was right for 42 of 43 molecules that react on heating, and 18 of 27 that leave whole, which misses. Another 5 of its slowest cases hadn't ended. No rate was checked for a precursor of Mo, Ru or Hf, on a native oxide, or for any precursor on a layer.", "Of 30 random early layers that were searched again, twice as hard and from another seed, 28 (nine on conductors) were compared in r²SCAN+rVV10, as the other two had since been given another form. The full layer's count changed in 10 (36%), by one molecule in seven and by two in three, so its density is rough. At the same coverage the mean energy of adding moved by 0.05 eV on average (4% of its mean size), either way. The first molecule's moved by over 0.1 eV in five, and by 0.69 eV (32%) at most.", "This is one patch of 1.5 nm² of one glass, whose sites differ from each other and from other patches'. It has strained small rings, and hollows about 5 Å deep.", "Every molecule takes one form, that of the first on the clean face, and counts only if it lies about as close to the face as that. Later reactions, such as further bonds to the face or cross-links, are left out, as are the barriers to adding each molecule. The cell holds a whole number of molecules, so the density comes in steps of 0.69 per nm². A real layer has disorder and gaps that so small a cell can't show.", "Energies are electronic ones, extrapolated to no smearing, with no zero-point, thermal or entropy terms and no spin–orbit coupling. They hold for this slab and coverage, and the slab's size wasn't varied for this case.", "These are calculated steps on ideal slabs, and no forecast of whether or where a film grows, even where the methods agree. A rule that we built on such steps called 22 of 50 published cases of selective deposition rightly (44%), where always saying “no selectivity” gets 25.", "The SiO₂ slab isn't in its lowest form. The values here count from the slab as it was prepared, unless they say otherwise."], "coverages": {"about": "An energy of adding is the equation's, for each molecule that was added since the row before, and is negative where that is favourable. Heights are those of each molecule's top atom above the clean face's four highest heavy atoms. The hidden share and the widest opening (a circle's diameter) are of the molecules' van der Waals spheres, seen from straight above. The spacing is the mean distance to the nearest molecule's foot. Charges are Bader's, for each molecule's largest fragment. All but the energies are r²SCAN+rVV10's.", "in_order": [{"molecules": 0, "per_nm2": 0.0, "protons_on_the_face": {"O–H": 6}, "dipole_e_Å": -0.49, "levels_from_the_vacuum_eV": {"highest_filled": -8.16, "lowest_empty": -1.93}}, {"molecules": 1, "per_nm2": 0.7, "energy_of_adding_eV": {"r²SCAN+rVV10": -0.34, "rev-vdW-DF2": -0.31, "optB88-vdW": -0.46, "HSE06-D3(BJ)": -0.4, "ωB97M-V": -0.39}, "bonds_to_the_face": {"Si–O": {"for_each_molecule": 1.0, "mean_Å": 1.65}}, "heights_Å": [2.7], "spacing_Å": 12.0, "hidden_share": 0.2, "widest_opening_Å": 10.1, "charge_e": 0.89, "protons_on_the_face": {"O–H": 5}, "dipole_e_Å": -0.41, "levels_from_the_vacuum_eV": {"highest_filled": -7.61, "lowest_empty": -1.81}}, {"molecules": 2, "per_nm2": 1.4, "bonds_to_the_face": {"Si–O": {"for_each_molecule": 1.0, "mean_Å": 1.67}}, "heights_Å": [2.8, 3.8], "spacing_Å": 5.6, "hidden_share": 0.42, "widest_opening_Å": 6.5, "charge_e": 0.88, "protons_on_the_face": {"O–H": 4}, "dipole_e_Å": -0.13, "levels_from_the_vacuum_eV": {"highest_filled": -7.17, "lowest_empty": -1.46}}, {"molecules": 3, "per_nm2": 2.1, "bonds_to_the_face": {"Si–O": {"for_each_molecule": 1.0, "mean_Å": 1.68}}, "heights_Å": [2.9, 2.9, 3.0], "spacing_Å": 5.6, "hidden_share": 0.6, "widest_opening_Å": 5.1, "charge_e": 0.87, "protons_on_the_face": {"O–H": 3}, "dipole_e_Å": -0.11, "levels_from_the_vacuum_eV": {"highest_filled": -7.07, "lowest_empty": -1.44}}, {"molecules": 4, "per_nm2": 2.8, "is": "the full layer", "bonds_to_the_face": {"Si–O": {"for_each_molecule": 1.0, "mean_Å": 1.67}}, "heights_Å": [2.8, 2.9, 3.3, 3.6], "spacing_Å": 5.1, "hidden_share": 0.79, "widest_opening_Å": 3.2, "charge_e": 0.87, "protons_on_the_face": {"O–H": 2}, "dipole_e_Å": 0.05, "levels_from_the_vacuum_eV": {"highest_filled": -6.93, "lowest_empty": -1.23}}, {"molecules": 5, "per_nm2": 3.4, "is": "one more than the full layer", "bonds_to_the_face": {"Si–O": {"for_each_molecule": 1.0, "mean_Å": 1.67}}, "heights_Å": [1.8, 3.0, 3.3, 3.6, 4.0], "spacing_Å": 4.5, "hidden_share": 0.91, "widest_opening_Å": 1.7, "charge_e": 0.86, "protons_on_the_face": {"O–H": 1}, "dipole_e_Å": 0.27, "levels_from_the_vacuum_eV": {"highest_filled": -6.6, "lowest_empty": -0.98}}]}, "full_layer": {"criterion": "By our own criterion the layer is full once further molecules would each gain over 0.5 eV less than the first, on average. That is the least limit that we use.", "molecules": 4, "per_nm2": 2.8, "count_by_each_method_among_the_listed_coverages": {"r²SCAN+rVV10": 4, "rev-vdW-DF2": 4, "optB88-vdW": 4, "HSE06-D3(BJ)": 4, "ωB97M-V": 4}}, "values": [{"quantity": "the energy of adding the first molecule", "eV": {"r²SCAN+rVV10": -0.34, "rev-vdW-DF2": -0.31, "optB88-vdW": -0.46, "HSE06-D3(BJ)": -0.4, "ωB97M-V": -0.39}, "agreement": "The slab's 5 methods with dispersion agree on the sign, and span 0.15 eV, or 44% of r²SCAN+rVV10's value."}, {"quantity": "the mean energy of adding a molecule, up to the full layer", "eV": {"r²SCAN+rVV10": -0.21, "rev-vdW-DF2": -0.19, "optB88-vdW": -0.37, "HSE06-D3(BJ)": -0.28, "ωB97M-V": -0.29}, "agreement": "The slab's 5 methods with dispersion agree on the sign, and span 0.18 eV, or 86% of r²SCAN+rVV10's value."}], "structure": {"about": "The full layer as r²SCAN+rVV10 relaxed it, in Å, without the hydrogens on carbon. The vacuum lies along +z.", "cell_in_the_plane": [[12.05, 0.0], [-0.18, 12.04]], "molecules": ["Si 12.29 0.55 16.83; C 13.71 1.33 15.92; C 12.47 -1.29 16.99; C 12.10 1.21 18.56", "Si 5.56 3.44 16.79; C 6.04 4.89 17.85; C 4.85 2.09 17.85; C 4.41 3.94 15.41", "Si 7.42 10.27 16.77; C 7.67 11.90 17.66; C 8.97 9.28 16.92; C 5.96 9.39 17.53", "Si 11.59 5.18 17.56; C 10.23 4.03 18.07; C 11.34 6.83 18.40; C 13.32 4.59 17.97"], "atoms_of_the_face_that_they_are_bonded_to": "O 7.10 10.53 15.14; O 10.93 0.88 15.94; O 6.99 2.89 16.08; O 11.53 5.35 15.91"}, "notes_on_the_results": {"doubts": ["By r²SCAN+rVV10 this form wouldn't be taken up in 100 s at 100 Pa and then stay for a second, between 100 and 300 °C, so the layer may not form."]}, "run_times": ["search for a layer's packing with the learned potential PET-MAD and D3(BJ), 6 runs (114 to 179 atoms): 267 to 487 s each on 32 vCPUs (AMD EPYC, Intel Xeon).", "r²SCAN+rVV10 relaxation, with the learned potential PET-MAD choosing the steps, 3 runs (101 to 137 atoms): 23 to 75 s each on 16 vCPUs (AMD EPYC).", "r²SCAN+rVV10 single point, with a search for lower electronic states, 8 runs (101 to 161 atoms): 43 to 200 s each on 16 vCPUs (AMD EPYC, Intel Xeon).", "anneals by molecular dynamics, and relaxations with a learned potential, and not DFT, 5 runs (113 to 161 atoms): 125 to 149 s each on one shared H100.", "r²SCAN+rVV10 start of a relaxation, with the learned potential PET-MAD choosing the steps, 25 runs (113 to 161 atoms): 28 to 77 s each on 16 vCPUs (AMD EPYC, Intel Xeon).", "r²SCAN+rVV10 relaxation of a molecule in the DFT code, with the learned potential PET-MAD choosing the steps, 2 runs (2 to 14 atoms): 17 to 30 s each on 8 vCPUs (AMD EPYC).", "r²SCAN+rVV10 single point of a molecule in the DFT code, with a search for lower electronic states, 2 runs (2 to 14 atoms): 18 to 36 s each on 8 vCPUs (AMD EPYC).", "search for a layer's weakest molecule with the learned potential PET-MAD and D3(BJ) (153 atoms): 95 s on 16 vCPUs (AMD EPYC).", "rev-vdW-DF2 single point, with a search for lower electronic states, 7 runs (101 to 161 atoms): 32 to 42 s each on 16 vCPUs (AMD EPYC).", "optB88-vdW single point, with a search for lower electronic states, 7 runs (101 to 161 atoms): 28 to 48 s each on 16 vCPUs (AMD EPYC).", "HSE06-D3(BJ) single point, with a search for lower electronic states, 7 runs (101 to 161 atoms): 12 to 18 s each on one H200.", "ωB97M-V single point, with a search for lower electronic states, 7 runs (101 to 161 atoms): 23 to 29 s each on one H200.", "rev-vdW-DF2 single point of a molecule in the DFT code, with a search for lower electronic states, 2 runs (2 to 14 atoms): 11 to 26 s each on 8 vCPUs (AMD EPYC).", "optB88-vdW single point of a molecule in the DFT code, with a search for lower electronic states, 2 runs (2 to 14 atoms): 12 to 24 s each on 8 vCPUs (AMD EPYC).", "HSE06-D3(BJ) single point of a molecule in the DFT code, with a search for lower electronic states, 2 runs (2 to 14 atoms): 11 to 30 s each on 8 vCPUs (AMD EPYC).", "ωB97M-V single point of a molecule in the DFT code, with a search for lower electronic states, 2 runs (2 to 14 atoms): 31 to 75 s each on 8 vCPUs (AMD EPYC)."]}